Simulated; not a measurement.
{"formula": "RbCuZrS3", "space_group": "Cmcm", "property": "the gap and the moments in a hybrid functional", "method": {"name": "a hybrid functional, starting from the crystal as relaxed in r²SCAN", "program": "dft", "settings": {"hybrid": "B3LYP"}, "run_in": "B3LYP", "as_run": ["The DFT code calculated the crystal as relaxed in r²SCAN, with no atom moved, in B3LYP, which has 20% exact exchange at every range, with parameters fitted to molecules."], "in_general": "Bands and any moments are made self-consistent in the hybrid from the ground state's magnetic order, with atoms held and without spin–orbit coupling. The less a crystal screens, the more exact exchange it needs. In our tests against 125 nonmagnetic solids' measured gaps, HSE06 was mostly nearer where PBE0 gave under 5 eV, which averaged 0.5 too wide. PBE0 was nearer above. Beyond 6.5 eV both fell short. The DFT code gives the levels and the moments, and our own scripts find the band edges among them."}, "notes": ["The DFT code calculated the crystal as relaxed in r²SCAN, with no atom moved, in B3LYP, which has 20% exact exchange at every range, with parameters fitted to molecules."], "values": {"band_gap_by_B3LYP_in_eV": 1.89}, "structure": {"cell": {"a": 3.767, "b": 14.742, "c": 9.83}, "sites": [["Rb", "4c", 0, 0.2571, 0.25], ["Cu", "4c", 0, 0.5345, 0.25], ["Zr", "4a", 0, 0, 0], ["S", "4c", 0, 0.9416, 0.25], ["S", "8f", 0, 0.3841, 0.553]], "relaxed_in": "r²SCAN", "starting_structure": "a calculated one from the Alexandria database"}, "notes_on_the_results": {"notes": ["Band gap (B3LYP): 1.89 eV, direct, at Γ. r²SCAN's own gap is 0.85 eV, and direct."]}, "run_times": {"this_calculation": ["B3LYP single point (12 atoms, 81 k-points): 50 s on 16 vCPUs (Intel Xeon).", "B3LYP single point with band energies (12 atoms, 81 k-points, bands at 5 k-points): 27 s on 16 vCPUs (AMD EPYC).", "Together these used 21 vCPU-minutes."]}}